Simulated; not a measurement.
{"material": "amorphous Ho₀.₉Ca₀.₁O₁.₄₅ on GaN", "family": "amorphous insulators on GaN and silicon carbide", "design": {"channel": "GaN", "host": "Ho", "guest": "Ca", "share": 0.1, "nitrogen": 0}, "what": "one periodic stack of amorphous Ho₀.₉Ca₀.₁O₁.₄₅ and GaN(0001), with two interfaces", "formula": "Ca4Ga120Ho38H18N120O70", "method": "Quenched from the melt with the learned potential PET-MAD, and partly relaxed in r²SCAN (our DFT code) with the channel's inner planes held. The barriers use this stack's line-up, HSE06 edges for the channel, and dielectric-dependent PBE0 edges for the vibrating glass. The channel is two mirrored halves, whose backs are capped with hydrogen and face each other across a gap.", "check_against_measurements": {"summary": "Barriers for holes were compared with 18 photoemission values from three groups, mostly of simple oxides on GaN. A change of insulator within one group's values was 0.63 eV off, against 1.03 eV for predicting no change, but among the metal oxides alone it was hardly better than predicting no change. Barriers for electrons failed the same check (1.6 eV off, no better than no change), and oxynitrides, the interface's own dipole and the other properties are unchecked.", "properties": {"barrier for holes": {"bar": "missed, with an error in a change of 0.63 eV, where 0.5 was allowed and predicting no change gives 1.03", "least_change_taken_as_resolved": "0.65 eV"}}, "failed": {"barrier for electrons": "an error in a change of 1.63 eV, against a bar of 0.50 and 1.60 for predicting no change"}}, "known_limit": "Against 12 measured cases on GaN and SiC, ten of this method's conduction edges were within about 0.8 eV, as often high as low. MgO's was about 3 eV too low, and that of an oxide of Al and Ti 1.5 eV too high. So a change in the barrier for electrons between insulators was no better than predicting none. Where our DFT code holds a lanthanide's 4f shell in the core, it uses pslibrary's PAW files with an added f projector. That projector was set by agreement with VASP, so a repeat in VASP isn't wholly independent.", "caveats": ["The learned potential treated Ho as Y. DFT has Ho with its 4f shell in the core, so the edges leave out any 4f levels.", "By our own rule, a cell is partly crystallised if its cations' strongest Bragg peak is over half a perfect crystal's. Glassy ones have 0.15 to 0.4 of it, and some lie between.", "The hybrid's gaps of these glasses can miss those of real films by about 2 eV either way. Silica's is 9.9 eV against a measured 8.9 (Afanas'ev and Stesmans, 2000), and MgO's barriers on GaN are 2.3 eV for holes and 0.1 for electrons, against a measured 1.2 and 2.8 (Supardan and colleagues, 2019)."], "quench_ps": 13.8, "partly_crystallised": false, "strongest_bragg_peak_of_the_cations": 0.27, "barriers_ev": {"electrons": 0.466, "holes": 1.838}, "r2scan_gap_at_one_k_point_ev": 2.074, "largest_force_left_ev_angstrom": 0.123, "structure_from_learned_potential": {"lattice_angstrom": [[9.567, 5.524, 0.0], [-9.567, 5.524, 0.0], [0.0, 0.0, 48.482]], "sites_fractional": [["Ga", 0.0121, 0.4989, 0.5785], ["Ga", 0.1642, 0.8319, 0.5797], ["Ga", 0.0059, 0.0049, 0.5806], ["Ga", 0.1678, 0.3301, 0.5767], ["Ga", 0.3419, 0.6807, 0.5769], ["Ga", 0.3389, 0.1655, 0.5808], ["Ga", 0.4987, 0.5083, 0.5814], ["Ga", 0.6729, 0.8384, 0.5806], ["Ga", 0.5064, 0.0045, 0.5802], ["Ga", 0.6691, 0.3382, 0.571], ["Ga", 0.8345, 0.6669, 0.5817], ["Ga", 0.838, 0.1734, 0.5787], ["N", 0.1694, 0.6702, 0.5645], ["N", 0.3354, 0.9978, 0.5663], ["N", 0.1736, 0.1654, 0.565], ["N", 0.3346, 0.5058, 0.5654], ["N", 0.5121, 0.8432, 0.5649], ["N", 0.5018, 0.3407, 0.5664], ["N", 0.6703, 0.6684, 0.5668], ["N", 0.8385, 0.005, 0.5661], ["N", 0.6685, 0.1707, 0.5646], ["N", 0.8415, 0.5037, 0.5664], ["N", 0.9977, 0.8331, 0.5668], ["N", 0.003, 0.3329, 0.5639], ["Ga", 0.1673, 0.6677, 0.525], ["Ga", 0.3334, 0.9994, 0.5261], ["Ga", 0.167, 0.1654, 0.5254], ["Ga", 0.3337, 0.501, 0.5254], ["Ga", 0.5025, 0.8351, 0.5252], ["Ga", 0.4972, 0.3342, 0.5251], ["Ga", 0.6672, 0.6671, 0.5264], ["Ga", 0.8341, 0.0001, 0.526], ["Ga", 0.6666, 0.1648, 0.5244], ["Ga", 0.8369, 0.5032, 0.525], ["Ga", 0.9997, 0.8337, 0.5262], ["Ga", 0.0002, 0.3331, 0.5246], ["N", 0.0, 0.5, 0.5119], ["N", 0.1667, 0.8333, 0.5119], ["N", 0.0, 0.0, 0.5119], ["N", 0.1667, 0.3333, 0.5119], ["N", 0.3333, 0.6667, 0.5119], ["N", 0.3333, 0.1667, 0.5119], ["N", 0.5, 0.5, 0.5119], ["N", 0.6667, 0.8333, 0.5119], ["N", 0.5, 0.0, 0.5119], ["N", 0.6667, 0.3333, 0.5119], ["N", 0.8333, 0.6667, 0.5119], ["N", 0.8333, 0.1667, 0.5119], ["Ga", 0.0, 0.5, 0.4716], ["Ga", 0.1667, 0.8333, 0.4716], ["Ga", 0.0, 0.0, 0.4716], ["Ga", 0.1667, 0.3333, 0.4716], ["Ga", 0.3333, 0.6667, 0.4716], ["Ga", 0.3333, 0.1667, 0.4716], ["Ga", 0.5, 0.5, 0.4716], ["Ga", 0.6667, 0.8333, 0.4716], ["Ga", 0.5, 0.0, 0.4716], ["Ga", 0.6667, 0.3333, 0.4716], ["Ga", 0.8333, 0.6667, 0.4716], ["Ga", 0.8333, 0.1667, 0.4716], ["N", 0.1667, 0.6667, 0.4584], ["N", 0.3333, 1.0, 0.4584], ["N", 0.1667, 0.1667, 0.4584], ["N", 0.3333, 0.5, 0.4584], ["N", 0.5, 0.8333, 0.4584], ["N", 0.5, 0.3333, 0.4584], ["N", 0.6667, 0.6667, 0.4584], ["N", 0.8333, 1.0, 0.4584], ["N", 0.6667, 0.1667, 0.4584], ["N", 0.8333, 0.5, 0.4584], ["N", 0.0, 0.8333, 0.4584], ["N", 1.0, 0.3333, 0.4584], ["Ga", 0.1667, 0.6667, 0.418], ["Ga", 0.3333, 1.0, 0.418], ["Ga", 0.1667, 0.1667, 0.418], ["Ga", 0.3333, 0.5, 0.418], ["Ga", 0.5, 0.8333, 0.418], ["Ga", 0.5, 0.3333, 0.418], ["Ga", 0.6667, 0.6667, 0.418], ["Ga", 0.8333, 1.0, 0.418], ["Ga", 0.6667, 0.1667, 0.418], ["Ga", 0.8333, 0.5, 0.418], ["Ga", 0.0, 0.8333, 0.418], ["Ga", 1.0, 0.3333, 0.418], ["N", 0.0, 0.5, 0.4048], ["N", 0.1667, 0.8333, 0.4048], ["N", 0.0, 0.0, 0.4048], ["N", 0.1667, 0.3333, 0.4048], ["N", 0.3333, 0.6667, 0.4048], ["N", 0.3333, 0.1667, 0.4048], ["N", 0.5, 0.5, 0.4048], ["N", 0.6667, 0.8333, 0.4048], ["N", 0.5, 0.0, 0.4048], ["N", 0.6667, 0.3333, 0.4048], ["N", 0.8333, 0.6667, 0.4048], ["N", 0.8333, 0.1667, 0.4048], ["Ga", 0.0, 0.5, 0.3644], ["Ga", 0.1667, 0.8333, 0.3644], ["Ga", 0.0, 0.0, 0.3644], ["Ga", 0.1667, 0.3333, 0.3644], ["Ga", 0.3333, 0.6667, 0.3644], ["Ga", 0.3333, 0.1667, 0.3644], ["Ga", 0.5, 0.5, 0.3644], ["Ga", 0.6667, 0.8333, 0.3644], ["Ga", 0.5, 0.0, 0.3644], ["Ga", 0.6667, 0.3333, 0.3644], ["Ga", 0.8333, 0.6667, 0.3644], ["Ga", 0.8333, 0.1667, 0.3644], ["N", 0.1667, 0.6667, 0.3512], ["N", 0.3333, 1.0, 0.3512], ["N", 0.1667, 0.1667, 0.3512], ["N", 0.3333, 0.5, 0.3512], ["N", 0.5, 0.8333, 0.3512], ["N", 0.5, 0.3333, 0.3512], ["N", 0.6667, 0.6667, 0.3512], ["N", 0.8333, 1.0, 0.3512], ["N", 0.6667, 0.1667, 0.3512], ["N", 0.8333, 0.5, 0.3512], ["N", 0.0, 0.8333, 0.3512], ["N", 1.0, 0.3333, 0.3512], ["H", 0.3333, 1.0, 0.3302], ["H", 0.1667, 0.1667, 0.3302], ["H", 0.3333, 0.5, 0.3302], ["H", 0.5, 0.8333, 0.3302], ["H", 0.6667, 0.6667, 0.3302], ["H", 0.6667, 0.1667, 0.3302], ["H", 0.8333, 0.5, 0.3302], ["H", 0.0, 0.8333, 0.3302], ["H", 1.0, 0.3333, 0.3302], ["Ga", 0.9984, 0.4943, 0.0001], ["Ga", 0.1615, 0.8247, 0.9974], ["Ga", 0.9966, 0.9966, 0.9994], ["Ga", 0.163, 0.3284, 0.002], ["Ga", 0.3302, 0.6581, 0.0006], ["Ga", 0.3263, 0.1611, 0.0003], ["Ga", 0.4975, 0.4975, 0.0008], ["Ga", 0.6635, 0.8314, 0.9992], ["Ga", 0.4945, 0.9954, 0.0002], ["Ga", 0.6638, 0.3324, 0.9983], ["Ga", 0.8292, 0.6627, 0.998], ["Ga", 0.8298, 0.1655, 0.0023], ["N", 0.1644, 0.6634, 0.0129], ["N", 0.3261, 0.9923, 0.0125], ["N", 0.1615, 0.1606, 0.0138], ["N", 0.3309, 0.4944, 0.0145], ["N", 0.4969, 0.8298, 0.013], ["N", 0.4958, 0.3285, 0.0129], ["N", 0.6662, 0.666, 0.0127], ["N", 0.8308, 0.997, 0.0133], ["N", 0.6598, 0.1646, 0.0132], ["N", 0.8304, 0.4977, 0.0122], ["N", 0.9971, 0.8276, 0.0118], ["N", 0.9976, 0.3305, 0.0147], ["Ga", 0.1664, 0.6669, 0.0531], ["Ga", 0.3319, 0.9983, 0.053], ["Ga", 0.1659, 0.1655, 0.0537], ["Ga", 0.3334, 0.4996, 0.0541], ["Ga", 0.5, 0.8329, 0.0533], ["Ga", 0.4997, 0.3326, 0.0532], ["Ga", 0.6673, 0.667, 0.0531], ["Ga", 0.8334, 0.9993, 0.0534], ["Ga", 0.6654, 0.1669, 0.0534], ["Ga", 0.8328, 0.4999, 0.0528], ["Ga", 1.0, 0.8322, 0.0526], ["Ga", 0.0, 0.3335, 0.0542], ["N", 0.0, 0.5, 0.0668], ["N", 0.1667, 0.8333, 0.0668], ["N", 0.0, 0.0, 0.0668], ["N", 0.1667, 0.3333, 0.0668], ["N", 0.3333, 0.6667, 0.0668], ["N", 0.3333, 0.1667, 0.0668], ["N", 0.5, 0.5, 0.0668], ["N", 0.6667, 0.8333, 0.0668], ["N", 0.5, 0.0, 0.0668], ["N", 0.6667, 0.3333, 0.0668], ["N", 0.8333, 0.6667, 0.0668], ["N", 0.8333, 0.1667, 0.0668], ["Ga", 0.0, 0.5, 0.1071], ["Ga", 0.1667, 0.8333, 0.1071], ["Ga", 0.0, 0.0, 0.1071], ["Ga", 0.1667, 0.3333, 0.1071], ["Ga", 0.3333, 0.6667, 0.1071], ["Ga", 0.3333, 0.1667, 0.1071], ["Ga", 0.5, 0.5, 0.1071], ["Ga", 0.6667, 0.8333, 0.1071], ["Ga", 0.5, 0.0, 0.1071], ["Ga", 0.6667, 0.3333, 0.1071], ["Ga", 0.8333, 0.6667, 0.1071], ["Ga", 0.8333, 0.1667, 0.1071], ["N", 0.1667, 0.6667, 0.1203], ["N", 0.3333, 1.0, 0.1203], ["N", 0.1667, 0.1667, 0.1203], ["N", 0.3333, 0.5, 0.1203], ["N", 0.5, 0.8333, 0.1203], ["N", 0.5, 0.3333, 0.1203], ["N", 0.6667, 0.6667, 0.1203], ["N", 0.8333, 1.0, 0.1203], ["N", 0.6667, 0.1667, 0.1203], ["N", 0.8333, 0.5, 0.1203], ["N", 0.0, 0.8333, 0.1203], ["N", 1.0, 0.3333, 0.1203], ["Ga", 0.1667, 0.6667, 0.1607], ["Ga", 0.3333, 1.0, 0.1607], ["Ga", 0.1667, 0.1667, 0.1607], ["Ga", 0.3333, 0.5, 0.1607], ["Ga", 0.5, 0.8333, 0.1607], ["Ga", 0.5, 0.3333, 0.1607], ["Ga", 0.6667, 0.6667, 0.1607], ["Ga", 0.8333, 1.0, 0.1607], ["Ga", 0.6667, 0.1667, 0.1607], ["Ga", 0.8333, 0.5, 0.1607], ["Ga", 0.0, 0.8333, 0.1607], ["Ga", 1.0, 0.3333, 0.1607], ["N", 0.0, 0.5, 0.1739], ["N", 0.1667, 0.8333, 0.1739], ["N", 0.0, 0.0, 0.1739], ["N", 0.1667, 0.3333, 0.1739], ["N", 0.3333, 0.6667, 0.1739], ["N", 0.3333, 0.1667, 0.1739], ["N", 0.5, 0.5, 0.1739], ["N", 0.6667, 0.8333, 0.1739], ["N", 0.5, 0.0, 0.1739], ["N", 0.6667, 0.3333, 0.1739], ["N", 0.8333, 0.6667, 0.1739], ["N", 0.8333, 0.1667, 0.1739], ["Ga", 0.0, 0.5, 0.2143], ["Ga", 0.1667, 0.8333, 0.2143], ["Ga", 0.0, 0.0, 0.2143], ["Ga", 0.1667, 0.3333, 0.2143], ["Ga", 0.3333, 0.6667, 0.2143], ["Ga", 0.3333, 0.1667, 0.2143], ["Ga", 0.5, 0.5, 0.2143], ["Ga", 0.6667, 0.8333, 0.2143], ["Ga", 0.5, 0.0, 0.2143], ["Ga", 0.6667, 0.3333, 0.2143], ["Ga", 0.8333, 0.6667, 0.2143], ["Ga", 0.8333, 0.1667, 0.2143], ["N", 0.1667, 0.6667, 0.2275], ["N", 0.3333, 1.0, 0.2275], ["N", 0.1667, 0.1667, 0.2275], ["N", 0.3333, 0.5, 0.2275], ["N", 0.5, 0.8333, 0.2275], ["N", 0.5, 0.3333, 0.2275], ["N", 0.6667, 0.6667, 0.2275], ["N", 0.8333, 1.0, 0.2275], ["N", 0.6667, 0.1667, 0.2275], ["N", 0.8333, 0.5, 0.2275], ["N", 0.0, 0.8333, 0.2275], ["N", 1.0, 0.3333, 0.2275], ["H", 0.3333, 1.0, 0.2485], ["H", 0.1667, 0.1667, 0.2485], ["H", 0.3333, 0.5, 0.2485], ["H", 0.5, 0.8333, 0.2485], ["H", 0.6667, 0.6667, 0.2485], ["H", 0.6667, 0.1667, 0.2485], ["H", 0.8333, 0.5, 0.2485], ["H", 0.0, 0.8333, 0.2485], ["H", 1.0, 0.3333, 0.2485], ["O", 0.3596, 0.7204, 0.614], ["Ho", 0.4896, 0.0118, 0.8777], ["O", 0.6995, 0.8456, 0.6182], ["Ho", 0.2656, 0.5195, 0.6338], ["O", 0.3681, 0.1107, 0.7834], ["Ho", 0.3361, 0.8711, 0.6385], ["O", 0.6638, 0.6862, 0.9036], ["O", 0.9895, 0.4545, 0.9073], ["O", 0.8232, 0.1785, 0.9649], ["O", 0.642, 0.1686, 0.9079], ["O", 0.4661, 0.8727, 0.7949], ["O", 0.7819, 0.8717, 0.6757], ["Ho", 0.4102, 0.4714, 0.7022], ["O", 0.3748, 0.2737, 0.7214], ["O", 0.1426, 0.8074, 0.6175], ["O", 0.5165, 0.8656, 0.851], ["Ho", 0.7895, 0.3285, 0.8808], ["Ho", 0.2094, 0.1883, 0.6414], ["O", 0.1528, 0.8034, 0.9573], ["O", 0.2, 0.7167, 0.8617], ["O", 0.3288, 0.6383, 0.9633], ["Ho", 0.6277, 0.9345, 0.6949], ["O", 0.8035, 0.1744, 0.7924], ["O", 0.2605, 0.9782, 0.7325], ["O", 0.7324, 0.8821, 0.7838], ["Ho", 0.3181, 0.2553, 0.8747], ["O", 0.3659, 0.5743, 0.8485], ["O", 0.4016, 0.5387, 0.7726], ["Ho", 0.4834, 0.1716, 0.9381], ["O", 0.1734, 0.2748, 0.8453], ["O", 0.2975, 0.7242, 0.7507], ["O", 0.4246, 0.9181, 0.6838], ["O", 0.3065, 0.4027, 0.6651], ["Ho", 0.7056, 0.4185, 0.6985], ["Ho", 0.4015, 0.9563, 0.76], ["Ho", 0.8522, 0.0413, 0.6397], ["O", 0.3086, 0.138, 0.9625], ["O", 0.1578, 0.322, 0.9641], ["O", 0.4862, 0.991, 0.9611], ["Ho", 0.6776, 0.0238, 0.9378], ["O", 0.4897, 0.7092, 0.7116], ["Ca", 0.9988, 0.2804, 0.8171], ["Ho", 0.1529, 0.9912, 0.9341], ["O", 0.9991, 0.4827, 0.9625], ["O", 0.9871, 0.7954, 0.9077], ["O", 0.3594, 0.1671, 0.6177], ["O", 0.0178, 0.0281, 0.6181], ["Ho", 0.1547, 0.4852, 0.8766], ["O", 0.4654, 0.3608, 0.8362], ["Ho", 0.3367, 0.7931, 0.9364], ["Ho", 0.2293, 0.149, 0.7537], ["Ho", 0.3683, 0.0906, 0.6956], ["O", 0.0438, 0.4957, 0.6155], ["O", 0.1695, 0.5112, 0.8054], ["Ho", 0.8238, 0.8432, 0.9347], ["O", 0.2069, 0.4784, 0.7136], ["O", 0.8616, 0.0538, 0.9139], ["O", 0.9935, 0.9783, 0.9615], ["Ca", 0.6712, 0.207, 0.6423], ["O", 0.1991, 0.6541, 0.663], ["O", 0.1587, 0.3229, 0.9035], ["O", 0.8661, 0.0232, 0.8383], ["O", 0.6505, 0.3424, 0.96], ["Ho", 0.3145, 0.7161, 0.8259], ["O", 0.673, 0.8498, 0.9611], ["O", 0.3194, 0.6116, 0.9079], ["O", 0.3433, 0.0687, 0.8538], ["O", 0.8251, 0.1882, 0.6155], ["O", 0.8199, 0.6309, 0.6202], ["Ho", 0.6763, 0.9981, 0.8189], ["O", 0.1714, 0.3231, 0.6139], ["Ho", 0.2878, 0.7025, 0.7051], ["Ho", 0.5042, 0.7152, 0.8825], ["O", 0.8213, 0.658, 0.9582], ["Ho", 0.9848, 0.3199, 0.6921], ["Ho", 0.6359, 0.4994, 0.9326], ["O", 0.521, 0.0219, 0.6177], ["Ho", 0.4844, 0.1931, 0.8218], ["O", 0.7702, 0.1332, 0.6756], ["Ca", 0.9221, 0.9094, 0.8095], ["Ho", 0.6699, 0.6671, 0.6433], ["Ho", 0.8406, 0.0973, 0.7556], ["Ho", 0.5255, 0.755, 0.761], ["O", 0.3238, 0.9747, 0.9104], ["O", 0.1829, 0.0121, 0.6725], ["O", 0.0284, 0.1576, 0.6736], ["Ho", 0.9936, 0.3058, 0.9388], ["O", 0.6133, 0.9822, 0.739], ["O", 0.7767, 0.5002, 0.8993], ["O", 0.8885, 0.4553, 0.6768], ["O", 0.9441, 0.3016, 0.7352], ["O", 0.5658, 0.2447, 0.6785], ["Ho", 0.1754, 0.4672, 0.7598], ["Ca", 0.8138, 0.6769, 0.8739], ["Ho", 0.1431, 0.881, 0.8701], ["O", 0.9517, 0.3099, 0.8605], ["O", 0.9702, 0.8045, 0.842], ["Ho", 0.3237, 0.46, 0.9382], ["O", 0.6309, 0.5475, 0.6846], ["O", 0.4416, 0.3334, 0.9132], ["Ho", 0.9953, 0.977, 0.6948], ["O", 0.1363, 0.0647, 0.8896], ["O", 0.5005, 0.5061, 0.9632], ["O", 0.0034, 0.0385, 0.7379], ["O", 0.5203, 0.8803, 0.9083], ["Ho", 0.9992, 0.6147, 0.6414], ["Ho", 0.3257, 0.4201, 0.8142], ["Ho", 0.9674, 0.6096, 0.9334], ["O", 0.4874, 0.5384, 0.6183], ["O", 0.1559, 0.2691, 0.7806], ["O", 0.6389, 0.1714, 0.8465], ["Ho", 0.9862, 0.1311, 0.8758]]}, "structure_after_r2scan": {"lattice_angstrom": [[9.567, 5.524, 0.0], [-9.567, 5.524, 0.0], [0.0, 0.0, 48.482]], "sites_fractional": [["Ga", 0.0104, 0.4985, 0.5784], ["Ga", 0.1634, 0.8322, 0.58], ["Ga", 0.0037, 0.0046, 0.5808], ["Ga", 0.166, 0.3296, 0.5769], ["Ga", 0.3399, 0.6782, 0.5776], ["Ga", 0.3367, 0.1653, 0.5813], ["Ga", 0.4962, 0.5058, 0.5817], ["Ga", 0.6704, 0.8355, 0.5808], ["Ga", 0.5026, 0.0024, 0.5799], ["Ga", 0.6679, 0.3378, 0.5706], ["Ga", 0.8321, 0.6659, 0.5814], ["Ga", 0.8353, 0.1725, 0.5787], ["N", 0.169, 0.6705, 0.5649], ["N", 0.3332, 0.998, 0.5664], ["N", 0.1715, 0.165, 0.5653], ["N", 0.333, 0.5047, 0.5658], ["N", 0.5093, 0.8408, 0.5654], ["N", 0.4999, 0.3393, 0.5666], ["N", 0.6676, 0.6665, 0.5669], ["N", 0.8357, 0.0033, 0.5665], ["N", 0.6657, 0.169, 0.5647], ["N", 0.8405, 0.5035, 0.5665], ["N", 0.9968, 0.833, 0.5672], ["N", 0.0011, 0.3322, 0.5641], ["Ga", 0.1675, 0.668, 0.5252], ["Ga", 0.333, 0.9995, 0.5261], ["Ga", 0.1668, 0.1654, 0.5255], ["Ga", 0.3335, 0.5009, 0.5256], ["Ga", 0.5021, 0.8347, 0.5254], ["Ga", 0.4966, 0.334, 0.5252], ["Ga", 0.6667, 0.6669, 0.5264], ["Ga", 0.8338, 0.9998, 0.5262], ["Ga", 0.6663, 0.1644, 0.5244], ["Ga", 0.837, 0.5034, 0.5249], ["Ga", 0.9997, 0.8339, 0.5263], ["Ga", 0.0001, 0.333, 0.5247], ["N", 0.0, 0.5, 0.5119], ["N", 0.1667, 0.8333, 0.5119], ["N", 0.0, 0.0, 0.5119], ["N", 0.1667, 0.3333, 0.5119], ["N", 0.3333, 0.6667, 0.5119], ["N", 0.3333, 0.1667, 0.5119], ["N", 0.5, 0.5, 0.5119], ["N", 0.6667, 0.8333, 0.5119], ["N", 0.5, 0.0, 0.5119], ["N", 0.6667, 0.3333, 0.5119], ["N", 0.8333, 0.6667, 0.5119], ["N", 0.8333, 0.1667, 0.5119], ["Ga", 0.0, 0.5, 0.4716], ["Ga", 0.1667, 0.8333, 0.4716], ["Ga", 0.0, 0.0, 0.4716], ["Ga", 0.1667, 0.3333, 0.4716], ["Ga", 0.3333, 0.6667, 0.4716], ["Ga", 0.3333, 0.1667, 0.4716], ["Ga", 0.5, 0.5, 0.4716], ["Ga", 0.6667, 0.8333, 0.4716], ["Ga", 0.5, 0.0, 0.4716], ["Ga", 0.6667, 0.3333, 0.4716], ["Ga", 0.8333, 0.6667, 0.4716], ["Ga", 0.8333, 0.1667, 0.4716], ["N", 0.1667, 0.6667, 0.4584], ["N", 0.3333, 1.0, 0.4584], ["N", 0.1667, 0.1667, 0.4584], ["N", 0.3333, 0.5, 0.4584], ["N", 0.5, 0.8333, 0.4584], ["N", 0.5, 0.3333, 0.4584], ["N", 0.6667, 0.6667, 0.4584], ["N", 0.8333, 1.0, 0.4584], ["N", 0.6667, 0.1667, 0.4584], ["N", 0.8333, 0.5, 0.4584], ["N", 0.0, 0.8333, 0.4584], ["N", 1.0, 0.3333, 0.4584], ["Ga", 0.1667, 0.6667, 0.418], ["Ga", 0.3333, 1.0, 0.418], ["Ga", 0.1667, 0.1667, 0.418], ["Ga", 0.3333, 0.5, 0.418], ["Ga", 0.5, 0.8333, 0.418], ["Ga", 0.5, 0.3333, 0.418], ["Ga", 0.6667, 0.6667, 0.418], ["Ga", 0.8333, 1.0, 0.418], ["Ga", 0.6667, 0.1667, 0.418], ["Ga", 0.8333, 0.5, 0.418], ["Ga", 0.0, 0.8333, 0.418], ["Ga", 1.0, 0.3333, 0.418], ["N", 0.0, 0.5, 0.4048], ["N", 0.1667, 0.8333, 0.4048], ["N", 0.0, 0.0, 0.4048], ["N", 0.1667, 0.3333, 0.4048], ["N", 0.3333, 0.6667, 0.4048], ["N", 0.3333, 0.1667, 0.4048], ["N", 0.5, 0.5, 0.4048], ["N", 0.6667, 0.8333, 0.4048], ["N", 0.5, 0.0, 0.4048], ["N", 0.6667, 0.3333, 0.4048], ["N", 0.8333, 0.6667, 0.4048], ["N", 0.8333, 0.1667, 0.4048], ["Ga", 0.0, 0.5, 0.3644], ["Ga", 0.1667, 0.8333, 0.3644], ["Ga", 0.0, 0.0, 0.3644], ["Ga", 0.1667, 0.3333, 0.3644], ["Ga", 0.3333, 0.6667, 0.3644], ["Ga", 0.3333, 0.1667, 0.3644], ["Ga", 0.5, 0.5, 0.3644], ["Ga", 0.6667, 0.8333, 0.3644], ["Ga", 0.5, 0.0, 0.3644], ["Ga", 0.6667, 0.3333, 0.3644], ["Ga", 0.8333, 0.6667, 0.3644], ["Ga", 0.8333, 0.1667, 0.3644], ["N", 0.1667, 0.6667, 0.3512], ["N", 0.3333, 1.0, 0.3512], ["N", 0.1667, 0.1667, 0.3512], ["N", 0.3333, 0.5, 0.3512], ["N", 0.5, 0.8333, 0.3512], ["N", 0.5, 0.3333, 0.3512], ["N", 0.6667, 0.6667, 0.3512], ["N", 0.8333, 1.0, 0.3512], ["N", 0.6667, 0.1667, 0.3512], ["N", 0.8333, 0.5, 0.3512], ["N", 0.0, 0.8333, 0.3512], ["N", 1.0, 0.3333, 0.3512], ["H", 0.3333, 1.0, 0.3302], ["H", 0.1667, 0.1667, 0.3302], ["H", 0.3333, 0.5, 0.3302], ["H", 0.5, 0.8333, 0.3302], ["H", 0.6667, 0.6667, 0.3302], ["H", 0.6667, 0.1667, 0.3302], ["H", 0.8333, 0.5, 0.3302], ["H", 0.0, 0.8333, 0.3302], ["H", 1.0, 0.3333, 0.3302], ["Ga", 0.9995, 0.4969, 0.0002], ["Ga", 0.1636, 0.8269, 0.9972], ["Ga", 0.9985, 0.9979, 0.9993], ["Ga", 0.165, 0.3308, 0.0019], ["Ga", 0.3319, 0.6607, 0.0004], ["Ga", 0.3288, 0.1627, 0.9999], ["Ga", 0.4994, 0.4996, 0.0009], ["Ga", 0.6656, 0.8339, 0.999], ["Ga", 0.4968, 0.9969, 0.9997], ["Ga", 0.6647, 0.3335, 0.9983], ["Ga", 0.8312, 0.6643, 0.9982], ["Ga", 0.832, 0.167, 0.0014], ["N", 0.166, 0.6653, 0.0127], ["N", 0.3285, 0.9938, 0.0123], ["N", 0.1637, 0.1627, 0.0134], ["N", 0.3327, 0.4969, 0.0143], ["N", 0.4989, 0.8317, 0.0128], ["N", 0.4972, 0.3301, 0.0129], ["N", 0.6685, 0.6684, 0.0126], ["N", 0.833, 0.9992, 0.0131], ["N", 0.6623, 0.1658, 0.0127], ["N", 0.8313, 0.4988, 0.0122], ["N", 0.9992, 0.8292, 0.0118], ["N", 0.9988, 0.3321, 0.0143], ["Ga", 0.1667, 0.6672, 0.0531], ["Ga", 0.3322, 0.9985, 0.0529], ["Ga", 0.1662, 0.1658, 0.0536], ["Ga", 0.3335, 0.4999, 0.054], ["Ga", 0.5002, 0.8333, 0.0532], ["Ga", 0.4997, 0.3327, 0.0532], ["Ga", 0.6676, 0.6675, 0.0531], ["Ga", 0.8335, 0.9997, 0.0533], ["Ga", 0.6657, 0.1669, 0.0532], ["Ga", 0.8327, 0.5, 0.0529], ["Ga", 0.0002, 0.8324, 0.0526], ["Ga", 0.9999, 0.3335, 0.054], ["N", 0.0, 0.5, 0.0668], ["N", 0.1667, 0.8333, 0.0668], ["N", 0.0, 0.0, 0.0668], ["N", 0.1667, 0.3333, 0.0668], ["N", 0.3333, 0.6667, 0.0668], ["N", 0.3333, 0.1667, 0.0668], ["N", 0.5, 0.5, 0.0668], ["N", 0.6667, 0.8333, 0.0668], ["N", 0.5, 0.0, 0.0668], ["N", 0.6667, 0.3333, 0.0668], ["N", 0.8333, 0.6667, 0.0668], ["N", 0.8333, 0.1667, 0.0668], ["Ga", 0.0, 0.5, 0.1071], ["Ga", 0.1667, 0.8333, 0.1071], ["Ga", 0.0, 0.0, 0.1071], ["Ga", 0.1667, 0.3333, 0.1071], ["Ga", 0.3333, 0.6667, 0.1071], ["Ga", 0.3333, 0.1667, 0.1071], ["Ga", 0.5, 0.5, 0.1071], ["Ga", 0.6667, 0.8333, 0.1071], ["Ga", 0.5, 0.0, 0.1071], ["Ga", 0.6667, 0.3333, 0.1071], ["Ga", 0.8333, 0.6667, 0.1071], ["Ga", 0.8333, 0.1667, 0.1071], ["N", 0.1667, 0.6667, 0.1203], ["N", 0.3333, 1.0, 0.1203], ["N", 0.1667, 0.1667, 0.1203], ["N", 0.3333, 0.5, 0.1203], ["N", 0.5, 0.8333, 0.1203], ["N", 0.5, 0.3333, 0.1203], ["N", 0.6667, 0.6667, 0.1203], ["N", 0.8333, 1.0, 0.1203], ["N", 0.6667, 0.1667, 0.1203], ["N", 0.8333, 0.5, 0.1203], ["N", 0.0, 0.8333, 0.1203], ["N", 1.0, 0.3333, 0.1203], ["Ga", 0.1667, 0.6667, 0.1607], ["Ga", 0.3333, 1.0, 0.1607], ["Ga", 0.1667, 0.1667, 0.1607], ["Ga", 0.3333, 0.5, 0.1607], ["Ga", 0.5, 0.8333, 0.1607], ["Ga", 0.5, 0.3333, 0.1607], ["Ga", 0.6667, 0.6667, 0.1607], ["Ga", 0.8333, 1.0, 0.1607], ["Ga", 0.6667, 0.1667, 0.1607], ["Ga", 0.8333, 0.5, 0.1607], ["Ga", 0.0, 0.8333, 0.1607], ["Ga", 1.0, 0.3333, 0.1607], ["N", 0.0, 0.5, 0.1739], ["N", 0.1667, 0.8333, 0.1739], ["N", 0.0, 0.0, 0.1739], ["N", 0.1667, 0.3333, 0.1739], ["N", 0.3333, 0.6667, 0.1739], ["N", 0.3333, 0.1667, 0.1739], ["N", 0.5, 0.5, 0.1739], ["N", 0.6667, 0.8333, 0.1739], ["N", 0.5, 0.0, 0.1739], ["N", 0.6667, 0.3333, 0.1739], ["N", 0.8333, 0.6667, 0.1739], ["N", 0.8333, 0.1667, 0.1739], ["Ga", 0.0, 0.5, 0.2143], ["Ga", 0.1667, 0.8333, 0.2143], ["Ga", 0.0, 0.0, 0.2143], ["Ga", 0.1667, 0.3333, 0.2143], ["Ga", 0.3333, 0.6667, 0.2143], ["Ga", 0.3333, 0.1667, 0.2143], ["Ga", 0.5, 0.5, 0.2143], ["Ga", 0.6667, 0.8333, 0.2143], ["Ga", 0.5, 0.0, 0.2143], ["Ga", 0.6667, 0.3333, 0.2143], ["Ga", 0.8333, 0.6667, 0.2143], ["Ga", 0.8333, 0.1667, 0.2143], ["N", 0.1667, 0.6667, 0.2275], ["N", 0.3333, 1.0, 0.2275], ["N", 0.1667, 0.1667, 0.2275], ["N", 0.3333, 0.5, 0.2275], ["N", 0.5, 0.8333, 0.2275], ["N", 0.5, 0.3333, 0.2275], ["N", 0.6667, 0.6667, 0.2275], ["N", 0.8333, 1.0, 0.2275], ["N", 0.6667, 0.1667, 0.2275], ["N", 0.8333, 0.5, 0.2275], ["N", 0.0, 0.8333, 0.2275], ["N", 1.0, 0.3333, 0.2275], ["H", 0.3333, 1.0, 0.2485], ["H", 0.1667, 0.1667, 0.2485], ["H", 0.3333, 0.5, 0.2485], ["H", 0.5, 0.8333, 0.2485], ["H", 0.6667, 0.6667, 0.2485], ["H", 0.6667, 0.1667, 0.2485], ["H", 0.8333, 0.5, 0.2485], ["H", 0.0, 0.8333, 0.2485], ["H", 1.0, 0.3333, 0.2485], ["O", 0.3566, 0.7125, 0.6153], ["Ho", 0.485, 0.0048, 0.8758], ["O", 0.6914, 0.835, 0.6189], ["Ho", 0.2534, 0.5139, 0.635], ["O", 0.3726, 0.1352, 0.7836], ["Ho", 0.3336, 0.8608, 0.6393], ["O", 0.6673, 0.6853, 0.9049], ["O", 0.0017, 0.469, 0.9062], ["O", 0.831, 0.1803, 0.9637], ["O", 0.6466, 0.1706, 0.9067], ["O", 0.4844, 0.9158, 0.7958], ["O", 0.7733, 0.8833, 0.6783], ["Ho", 0.4115, 0.4751, 0.7026], ["O", 0.3784, 0.2823, 0.7219], ["O", 0.1458, 0.8085, 0.6182], ["O", 0.5577, 0.8797, 0.8503], ["Ho", 0.7923, 0.333, 0.8808], ["Ho", 0.1993, 0.1873, 0.6416], ["O", 0.1565, 0.8082, 0.9569], ["O", 0.2746, 0.7988, 0.8604], ["O", 0.3322, 0.6459, 0.9629], ["Ho", 0.6154, 0.9438, 0.695], ["O", 0.8274, 0.2138, 0.7908], ["O", 0.2477, 0.9931, 0.7352], ["O", 0.7443, 0.92, 0.782], ["Ho", 0.3276, 0.2623, 0.8763], ["O", 0.3797, 0.5892, 0.8513], ["O", 0.4285, 0.61, 0.7856], ["Ho", 0.4875, 0.1723, 0.937], ["O", 0.19, 0.3028, 0.8491], ["O", 0.3062, 0.748, 0.7527], ["O", 0.405, 0.9094, 0.6853], ["O", 0.2983, 0.4046, 0.6669], ["Ho", 0.6982, 0.3974, 0.6987], ["Ho", 0.3997, 0.9772, 0.7606], ["Ho", 0.838, 0.0333, 0.639], ["O", 0.3147, 0.1383, 0.9622], ["O", 0.1624, 0.3329, 0.9641], ["O", 0.4919, 0.9931, 0.9604], ["Ho", 0.6834, 0.0278, 0.9364], ["O", 0.4918, 0.7207, 0.7136], ["Ca", 0.0164, 0.2966, 0.8179], ["Ho", 0.1574, 0.9947, 0.9341], ["O", 0.9996, 0.4889, 0.9625], ["O", 0.9971, 0.801, 0.907], ["O", 0.3526, 0.1702, 0.6184], ["O", 0.0114, 0.0281, 0.6185], ["Ho", 0.1656, 0.4793, 0.8767], ["O", 0.4807, 0.3742, 0.8384], ["Ho", 0.3399, 0.7992, 0.9357], ["Ho", 0.233, 0.1741, 0.7541], ["Ho", 0.3516, 0.086, 0.6966], ["O", 0.0424, 0.4985, 0.6157], ["O", 0.1739, 0.5333, 0.8114], ["Ho", 0.8265, 0.8444, 0.9352], ["O", 0.2205, 0.486, 0.7223], ["O", 0.8541, 0.0348, 0.9114], ["O", 0.9978, 0.9801, 0.9614], ["Ca", 0.6553, 0.2106, 0.6397], ["O", 0.1832, 0.6387, 0.6656], ["O", 0.1585, 0.3265, 0.905], ["O", 0.8921, 0.0547, 0.8351], ["O", 0.6503, 0.3414, 0.9601], ["Ho", 0.3532, 0.7395, 0.8259], ["O", 0.6784, 0.8566, 0.9608], ["O", 0.3254, 0.6171, 0.9077], ["O", 0.3497, 0.0902, 0.8549], ["O", 0.8171, 0.1853, 0.6155], ["O", 0.8168, 0.6309, 0.6201], ["Ho", 0.6968, 0.0341, 0.8186], ["O", 0.166, 0.3234, 0.6142], ["Ho", 0.2837, 0.6951, 0.7076], ["Ho", 0.5171, 0.7256, 0.8839], ["O", 0.8255, 0.6597, 0.9583], ["Ho", 0.9442, 0.3106, 0.6854], ["Ho", 0.6393, 0.5, 0.9335], ["O", 0.5088, 0.0141, 0.6177], ["Ho", 0.4857, 0.2019, 0.8224], ["O", 0.7509, 0.1286, 0.6715], ["Ca", 0.9139, 0.911, 0.8092], ["Ho", 0.6625, 0.6555, 0.6435], ["Ho", 0.8311, 0.1352, 0.7523], ["Ho", 0.5444, 0.7969, 0.7616], ["O", 0.3286, 0.983, 0.9103], ["O", 0.1675, 0.0237, 0.6749], ["O", 0.0125, 0.1634, 0.6713], ["Ho", 0.0007, 0.322, 0.9392], ["O", 0.6024, 0.0013, 0.7387], ["O", 0.7827, 0.5039, 0.9004], ["O", 0.8555, 0.4399, 0.6695], ["O", 0.8446, 0.2961, 0.7232], ["O", 0.5496, 0.227, 0.6791], ["Ho", 0.2212, 0.5187, 0.7676], ["Ca", 0.8192, 0.6813, 0.875], ["Ho", 0.1511, 0.8986, 0.8699], ["O", 0.9534, 0.309, 0.8619], ["O", 0.9715, 0.8167, 0.8429], ["Ho", 0.3298, 0.4703, 0.9387], ["O", 0.6259, 0.5378, 0.6857], ["O", 0.4466, 0.3356, 0.9142], ["Ho", 0.985, 0.9988, 0.6963], ["O", 0.1426, 0.0748, 0.89], ["O", 0.5039, 0.5111, 0.9633], ["O", 0.0041, 0.0907, 0.7373], ["O", 0.5203, 0.8859, 0.908], ["Ho", 0.9931, 0.6152, 0.6408], ["Ho", 0.3473, 0.4396, 0.8188], ["Ho", 0.972, 0.6168, 0.9329], ["O", 0.4841, 0.5298, 0.6191], ["O", 0.2024, 0.3179, 0.7829], ["O", 0.6415, 0.1769, 0.8456], ["Ho", 0.9899, 0.1351, 0.8762]]}, "definitions": "The barrier for holes is the channel's valence edge less the insulator's, and that for electrons is the insulator's conduction edge less the channel's. By our own rule, the glass's valence edge passes over one filled level for every 20 anions, which in oxides usually puts it 0.2 to 0.7 eV under the highest, and with nitrogen can put it further. Its conduction edge passes over up to as many empty levels that are spread over fewer than ten atoms.", "run_times": ["r²SCAN and HSE06 on the channel's crystal in our DFT code (4 atoms): 11 s on 16 vCPUs (Intel Xeon).", "melt, quench and vibrations of the glass with PET-MAD, 6 runs (98 atoms): 780 to 1,859 s each on 4 vCPUs (AMD EPYC, Intel Xeon).", "r²SCAN relaxation of the glass in our DFT code, 6 runs (98 atoms): 123 to 684 s each on 16 vCPUs (AMD EPYC).", "levels of the glass in our DFT code, once with HSE06 and twice with dielectric-dependent PBE0, 6 runs (98 atoms): 219 to 588 s each on 16 vCPUs (AMD EPYC, Intel Xeon).", "melt and quench of the insulator on the channel with PET-MAD, 10 runs (280 atoms): 613 to 1,698 s each on 16 vCPUs (AMD EPYC, Intel Xeon).", "r²SCAN relaxation of the stack in our DFT code, 10 runs (370 atoms): 505 to 1,003 s each on 16 vCPUs (AMD EPYC, Intel Xeon)."]}